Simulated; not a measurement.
{"formula": "NbCoSn", "space_group": "F-43m", "property": "dielectric response", "method": {"name": "r²SCAN perturbation theory, at 0 K", "program": "our DFT code", "known_error": "In our tests against measurements, in r²SCAN, electronic permittivities over 5, in transition metals' compounds, were typically 16% too high (12 crystals), and static ones from 20 to 40 were 16% off (20, mostly measured at room temperature)."}, "notes": ["In our tests on crystals that have gaps under 1.5 eV and no Pb or Bi, the electronic permittivity was up to 40% off.", "The indices and the reflectance, at normal incidence, hold well below the gap and above the vibrations, and the polarisability is by Clausius and Mossotti's relation.", "The listed frequencies are harmonic, at Γ and transverse, with each degenerate set given once. Stability away from Γ wasn't calculated.", "The static permittivity is for a cell that keeps its shape, so it leaves out any part from a piezoelectric strain.", "The values leave out spin–orbit coupling.", "The remaining notes are on the crystal's structure and ground state.", "In an intermetallic compound, boride, carbide or silicide of a transition metal, the gap in r²SCAN can be too wide as well as too narrow."], "caution": "Some of these results are doubtful; see the notes after them.", "values": {"static_permittivity": 34.2, "electronic_permittivity": 22.0, "ionic_permittivity": 12.2, "refractive_index": 4.69, "principal_refractive_indices": [4.686, 4.686, 4.686], "birefringence": 0.0, "reflectance_below_the_gap": 0.42, "electronic_polarisability_Å3_per_formula_unit": 10.9, "static_permittivity_tensor": [[34.2, 0, 0], [0, 34.2, 0], [0, 0, 34.2]], "electronic_permittivity_tensor": [[22.0, 0, 0], [0, 22.0, 0], [0, 0, 22.0]], "born_charges_e": [{"site": "Nb", "mean": 4.29}, {"site": "Co", "mean": -5.96}, {"site": "Sn", "mean": 1.67}], "infrared_active_frequencies_cm-1": [210, 254], "permittivity_that_each_adds": [0.75, 11.5], "other_optical_frequencies_cm-1": [], "highest_polar_longitudinal_frequency_cm-1": 316}, "structure": {"cell": {"a": 5.93}, "sites": [["Nb", "4a", 0, 0, 0], ["Co", "4c", 0.25, 0.25, 0.25], ["Sn", "4b", 0.5, 0.5, 0.5]], "relaxed_in": "r²SCAN", "starting_structure": "a calculated one from the Materials Project"}, "ground_state": {"method": "r²SCAN", "program": "our DFT code", "energy_above_hull_meV_per_atom": 0, "magnetic_order": "none"}, "repeats": [{"of": "the dielectric response", "report": ["VASP calculated the response to a field from finite fields, and the vibrations at Γ from displacements in r²SCAN, for the crystal as our DFT code relaxed it.", "Electronic permittivity ε∞, with the ions held: 21.84. Well below the gap and above the vibrations, the mean gives a refractive index of 4.673.", "Born charges in e, as means over directions: Nb +4.29, Co −5.96, Sn +1.67.", "Static permittivity, with the ions free and the cell held: 34.1. Of the 12.2 that the ions add to the mean, 11.4 comes from the vibration at 255 cm⁻¹ (kinetic energy 78% Co, 12% Nb and 10% Sn). The lowest vibration that adds 0.1 or more is at 210 cm⁻¹ (54% Nb and 46% Sn), and adds 0.81. The polar vibrations' mean frequency, weighted by what each adds and taken over inverse squares, is 251 cm⁻¹.", "Optical vibrations at Γ, without the longitudinal shift, in cm⁻¹: 210* (×3), 255* (×3). Those marked * are infrared-active. The lowest one's kinetic energy is 54% Nb and 46% Sn, and the highest one's 78% Co, 12% Nb and 10% Sn. With the field that a long polar wave brings, the highest frequency in any direction is 316 cm⁻¹, and that vibration's kinetic energy is 76% Co and 19% Nb.", "VASP's response to a field is on a fixed k-mesh, and unlike our DFT code's has no test of its own error. We set its finite fields up to 2.5 times as strong as those from which VASP warns of tunnelling."]}], "notes_on_the_results": {"notes": ["The k-mesh may be coarse for the vibrations. It wasn't refined further, since a small error in their forces would change the static permittivity by under 4%.", "Of the 12.2 that the ions add to the mean permittivity, 11.5 comes from the vibration at 254 cm⁻¹ (kinetic energy 78% Co and 12% Nb). The lowest vibration that adds 0.1 or more is at 210 cm⁻¹ (54% Nb and 46% Sn), and adds 0.75. The polar vibrations' mean frequency, weighted by what each adds and taken over inverse squares, is 251 cm⁻¹.", "The lowest optical vibration's kinetic energy is 54% Nb and 46% Sn, and the highest one's 78% Co and 12% Nb.", "The remaining notes are on the crystal's structure and ground state.", "Learned potentials relaxed some other structures of this formula and put them higher, and DFT didn't calculate them, so one may still be lower."]}, "run_times": {"this_property": ["Our DFT code, r²SCAN DFPT Γ-point phonons, permittivity and Born charges with their ground state (3 atoms, 7×7×7 k-mesh, further k-points of its own for the field's response): 35 s on 4 vCPUs (Intel Xeon Platinum 8259CL)."]}}